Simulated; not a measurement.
{"formula": "TaPt", "space_group": "Pmma", "property": "relaxed structure and formation energy", "method": {"name": "r²SCAN", "program": "dft", "known_error": "On alloys and other crystals with few anions or none in our tests, it missed measured formation enthalpies by 0.05 eV per atom and volumes by 1.5% on average. Its competing phases and elements may have used any of our builds. Put on one zero, their energies agreed within 0.13 meV per atom in nine of ten, but about one magnetic run in fifty ended in another state."}, "notes": ["A learned potential took the relaxation's first steps, and DFT finished it. No distortion of lower symmetry was looked for, except any that an order of spins or orbitals brings, so the crystal may be unstable against one.", "The values with spin–orbit coupling rest on a further run, with no atom moved and the spins started along c. All the others leave it out.", "The hull is built from a list of measured and predicted phases of these elements, in the same method. Most of those were relaxed by a learned potential and then loosely by DFT, which in a few left the potential's cell as it was.", "In our tests the cohesive energies of 22 transition metals missed by 0.4 eV per atom on average, and a compound carries its elements' errors in proportion.", "The states at the Fermi level are averaged over about 0.1 eV.", "The formation energy is relative to bcc Ta and fcc Pt."], "caution": "Some of these results are doubtful; see the notes after them.", "structure": {"cell": {"a": 4.659, "b": 2.784, "c": 5.005}, "sites": [["Ta", "2e", 0.25, 0, 0.1815], ["Pt", "2f", 0.25, 0.5, 0.6759]], "relaxed_in": "r²SCAN", "before_relaxation": {"source": "a calculated one from the Alexandria database", "space_group": "Pmma", "cell": {"a": 4.655, "b": 2.82, "c": 5.027}, "sites": [["Ta", "2e", 0.25, 0, 0.1815], ["Pt", "2f", 0.25, 0.5, 0.6774]]}}, "values": {"formation_energy_eV_per_atom": -0.669, "energy_above_hull_meV_per_atom": 22, "cohesive_energy_eV_per_atom": 7.49, "band_gap_eV": 0.0, "states_at_fermi_level_per_eV_per_atom": 0.46, "unenhanced_sommerfeld_coefficient_mJ_per_K2_per_mol_of_atoms": 1.09, "density_g_per_cm3": 19.24, "volume_Å3_per_atom": 16.23, "magnetic_order": "antiferromagnetic", "kind_of_order_is_decided_in_this_method": false, "net_moment_μB_per_formula_unit": 0.0, "formation_energy_with_spin_orbit_eV_per_atom": -0.668, "band_gap_with_spin_orbit_eV": 0.0, "states_at_fermi_level_with_spin_orbit_per_eV_per_atom": 0.47, "dimensions_of_bonding": 3, "is_polar": false, "nearest_neighbours_Å": {"Pt–Pt": 2.78, "Ta–Ta": 2.78}, "neighbours": {"Ta": "4 Ta (2 at 2.78 and 2 at 2.95 Å) and 8 Pt (4 at 2.81, 2 at 2.84 and 2 at 2.89 Å) [anticuboctahedron]", "Pt": "4 Pt (2 at 2.78 and 2 at 2.92 Å) and 8 Ta (4 at 2.81, 2 at 2.84 and 2 at 2.89 Å) [anticuboctahedron]"}, "lowest_mixture_of_other_formulas": [{"formula": "Ta2Pt", "space_group": "P4_2/mnm", "share_of_atoms": 0.5, "formation_energy_eV_per_atom": -0.532, "structure_is_by_analogy": true}, {"formula": "TaPt2", "space_group": "Cmcm", "share_of_atoms": 0.5, "formation_energy_eV_per_atom": -0.817, "structure_is_from": "the Materials Project"}], "energy_above_that_mixture_meV_per_atom": 6}, "measured": ["Measured on PtTa (phase not stated): band gap 0 eV (a metal, no gap)."], "notes_on_the_results": {"notes": ["The crystal lies 22 meV per atom above another structure of this formula, one built by analogy with a form of VPt, in space group P4/mmm. That structure has a formation energy of −0.690 eV per atom and 16.1 Å³ per atom, and is listed with 2 atoms in its primitive cell. On its own mesh of k-points, that structure's gap is zero in r²SCAN.", "The relaxed crystal is itself among the listed phases, one built by analogy with a form of NbPt.", "The magnetic order is undecided, since the lowest states are too close to rank with confidence. DFT often gives a metal weak moments that the real one lacks, so this one's may not be real."]}, "run_times": {"relaxation_and_ground_state": ["The learned potential PET-MAD, first guess at the structure, which DFT may not use (4 atoms): 14 s on 4 vCPUs (AMD EPYC).", "r²SCAN single point, 17 runs: from 12 s (4 atoms, 144 k-points, spin-polarised) to 2.1 min (8 atoms, 240 k-points, spin-polarised, light settings) on 4 vCPUs (Intel Xeon), summing to 9.2 min.", "r²SCAN single point (8 atoms, 1,620 k-points, spin-polarised): 10 s on 16 vCPUs (AMD EPYC).", "r²SCAN relaxation, 4 runs (spin-polarised, 5 steps): from 5 s (4 atoms, 600 k-points) to 74 s (8 atoms, 1,620 k-points) on 16 vCPUs, summing to 2.5 min.", "r²SCAN single point with band energies (8 atoms, 1,620 k-points, bands at 302 k-points, spin-polarised): 31 s on 16 vCPUs (Intel Xeon).", "r²SCAN single point with density of states (8 atoms, 192 k-points, 1,536-point k-mesh for the density of states, spin-polarised): 13 s on 16 vCPUs (Intel Xeon).", "r²SCAN+SOC single point with density of states (8 atoms, 192 k-points, 1,536-point k-mesh for the density of states): 63 s on 16 vCPUs (Intel Xeon).", "Together these used 1.8 vCPU-hours."]}}